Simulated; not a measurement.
{"formula": "Ba3Se2S", "space_group": "P-3m1", "property": "refractive index and optical absorption", "method": {"name": "r²SCAN+rVV10 by independent particles, moved to HSE06's gap, without excitons, local fields, phonons or spin–orbit coupling", "program": "dft", "known_error": "In our tests on 54 crystals with direct gaps over 1.2 eV, it missed the refractive index measured below the gap by 3% on average, while Abbe numbers were about a quarter too high, and absorption near the edge was often only half the measured."}, "notes": ["The onsets share the error of HSE06's gap. In our tests on 150 semiconductors to which it gave 1 to 4 eV, HSE06 missed the measured gap by 0.3 eV on average, and was up to about 1 eV too narrow in ionic ones.", "The remaining notes are on the crystal's structure and ground state.", "The gap in r²SCAN+rVV10 is typically 20 to 30% too narrow, by our tests."], "caution": "Some of these results are doubtful; see the notes after them.", "values": {"refractive_index_at_long_wavelengths": 2.16, "electronic_permittivity": 4.67, "refractive_index_at_589_nm": 2.28, "birefringence_at_long_wavelengths": 0.002, "birefringence_at_589_nm": 0.002, "abbe_number": 12, "onset_of_direct_absorption_at_1_per_μm_eV": 3.08, "onset_above_band_gap_eV": 0.22, "onset_of_direct_absorption_at_10_per_μm_eV": 3.34, "direct_absorption_at_589_nm_per_μm": 0, "efficiency_of_an_ideal_solar_cell_0.5_μm_thick_by_direct_absorption_percent": 3.4}, "structure": {"cell": {"a": 4.621, "c": 11.323}, "sites": [["Ba", "1a", 0, 0, 0], ["Ba", "2d", "1/3", "2/3", 0.3405], ["Se", "2d", "1/3", "2/3", 0.8298], ["S", "1b", 0, 0, 0.5]], "relaxed_in": "r²SCAN+rVV10", "starting_structure": "a calculated one from the Open Quantum Materials Database"}, "ground_state": {"method": "r²SCAN+rVV10", "program": "dft", "energy_above_hull_meV_per_atom": 4, "magnetic_order": "none"}, "notes_on_the_results": {"notes": ["Every transition is moved up by 0.56 eV, which makes the least direct gap 3.07 eV, as in HSE06. The band gap in HSE06 is 2.86 eV, and without phonons nothing is absorbed between the two.", "The transition across r²SCAN+rVV10's least direct gap, at M, is allowed: its Kane energy 2|p|²/m is 2.47 eV, as a mean over polarisations. That is summed over the 2 transitions within about 0.03 eV of the lowest.", "The polarisations' onsets lie close together: their spread, from where one reaches 1 per μm to where all do, is 0.02 eV.", "Up to 10 eV, the mean ε₂, smoothed by 0.1 eV, has peaks of 7.3 at 6.7 eV and 7.4 at 7.5 eV.", "Sunlight (AM1.5G) offers 2.7 mA/cm² above the band gap of 2.86 eV, of which a film 500 nm thick on a mirror, with no reflection at its front, absorbs 1.5 by direct transitions. With only the radiative loss of a perfect absorber with that gap, a film's efficiency would be 3.4%.", "Spin–orbit coupling, which is left out, narrows the least direct gap by 0.14 eV, and may move the onsets by as much."]}, "run_times": {"this_property": ["HSE06 single point with band energies (6 atoms, 50 k-points, bands at 2 k-points): 18 s on 16 vCPUs (AMD EPYC).", "r²SCAN+rVV10 single point with independent-particle optics, 2 runs (6 atoms, 72 k-points): 12 s (1 k-point for the optics, 30 empty bands) and 3.5 min (52 empty bands, k·p interpolation between the k-points) on 4 vCPUs (AMD EPYC).", "Together these used 19 vCPU-minutes."]}}